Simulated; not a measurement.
{"formula": "CoRuRh2Ir4", "space_group": "P2/m", "property": "plasma frequency and Fermi velocity", "method": {"name": "r²SCAN", "program": "The DFT code and BoltzTraP2 26.3.1", "known_error": "In our tests on 28 metals, its plasma frequencies missed the measured ones by 13% in the median and were mostly too high, most of all in the magnets Fe and FeSn, at 1.7 and 2.6 times the measured."}, "notes": ["BoltzTraP2 interpolated the bands from 5075 irreducible k-points. The sums over the Fermi surface are at 300 K, without spin–orbit coupling. The plasma frequency is Drude's, unscreened. All electrons are taken to have one mean free path λ, which isn't calculated. Correlations that make electrons heavier are left out.", "These are the figures of the magnetic order that is given, and can change much with that order.", "The remaining notes are on the crystal's structure and ground state.", "r²SCAN puts the magnetic metals Cr, Fe and Co too low in energy beside many of their compounds, so one that has been made can seem unstable, most of all where that element is among its competing phases.", "r²SCAN can give a metal moments that are too large, or that the real one lacks, and can choose the wrong order."], "values": {"plasma_frequency_eV": 5.62, "rms_fermi_velocity_1e5_m_per_s": 4.05, "resistivity_times_mean_free_path_1e-16_ohm_m2": 7.11, "lowest_plasma_frequency_eV": 4.15, "highest_plasma_frequency_eV": 7.25, "resistivity_times_mean_free_path_along_best_axis_1e-16_ohm_m2": 4.64, "resistivity_times_mean_free_path_along_worst_axis_1e-16_ohm_m2": 11.1}, "structure": {"cell": {"a": 4.643, "b": 2.687, "c": 8.892, "beta": 100.09}, "sites": [["Co", "1a", 0, 0, 0], ["Ru", "1e", 0.5, 0.5, 0], ["Rh", "1f", 0, 0.5, 0.5], ["Rh", "1g", 0.5, 0, 0.5], ["Ir", "2m", 0.251, 0, 0.7553], ["Ir", "2n", 0.2466, 0.5, 0.2442]], "relaxed_in": "r²SCAN", "starting_structure": "a calculated one from the Alexandria database"}, "ground_state": {"method": "r²SCAN", "program": "dft", "energy_above_hull_meV_per_atom": 45, "magnetic_order": "antiferromagnetic"}, "notes_on_the_results": {"notes": ["The plasma frequency is 7.25 eV along b, 4.99 normal to the bc plane and 4.15 along c, with a root mean square of 5.62. On their own k-mesh, these sums have 1.00 states per eV and atom at the Fermi level.", "The resistivity times λ is 4.64 × 10⁻¹⁶ Ω m² along b, 8.62 at 3° from a and 11.1 at 3° from the normal to the ab plane, with a harmonic mean of 7.11."]}, "run_times": {"this_property": ["r²SCAN single point with band energies, 31 runs (16 atoms, 432 k-points, spin-polarised): from 56 s (bands at 222 k-points) to 2.0 min (bands at 320 k-points) on 16 vCPUs, summing to 48 min.", "BoltzTraP2, band interpolation and Boltzmann transport, 4 runs (16 atoms, 42 bands): from 7 s (96 irreducible k-points) to 31 s (1,826 irreducible k-points) on 4 vCPUs (AMD EPYC), summing to 58 s.", "BoltzTraP2, band interpolation and Boltzmann transport (16 atoms, 42 bands, 5,075 irreducible k-points): 86 s on 32 vCPUs (AMD EPYC).", "Together these used 14 vCPU-hours."]}}